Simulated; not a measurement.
{"formula": "Pr5Sn3", "space_group": "I4/mcm", "property": "Bader charges", "method": {"name": "r²SCAN, with Bader's analysis of the density", "program": "our DFT code", "known_error": "In our tests on ten compounds of lanthanides with 4f in the core, our DFT code's charge on the lanthanide was 0.03 to 0.08 e higher than VASP's, and no other element's differed by more."}, "notes": ["Sites are numbered by element in the order of the structure's list, and are given only where an element's atoms differ by 0.05 e or more.", "A Bader charge is not an oxidation state: in a salt it's usually smaller, and in an alloy it also counts how the atoms share the space.", "Our own script averages the atoms' charges, and gives any maximum of the density on a bond between two like atoms of a non-metal or metalloid to those atoms.", "Electrons between the atoms, as in an electride, count as an atom's unless the density has a maximum there.", "The values leave out spin–orbit coupling.", "The remaining notes are on the crystal's structure and ground state.", "Pr is calculated as trivalent, with its 4f electrons held in the core, so their moment and levels are left out. Its PAW file is pslibrary's, regenerated with an added f projector that was set by agreement with VASP.", "The ground state's values with spin–orbit coupling are our DFT code's without it, plus the changes that VASP finds in r²SCAN, since our DFT code can't add it with our PAW files that hold 4f electrons in the core.", "r²SCAN can give a metal moments that are too large, or that the real one lacks, and can choose the wrong order."], "values": {"mean_charges_e": {"Pr": 1.1, "Sn": -1.84}, "charges_of_unlike_sites_e": {"Pr1": 0.88, "Pr2": 1.16, "Sn1": -1.6, "Sn2": -1.95}, "mean_basin_volumes_Å3": {"Pr": 26.4, "Sn": 41.1}}, "structure": {"cell": {"a": 12.631, "c": 6.399}, "sites": [["Pr", "4b", 0, 0.5, 0.25], ["Pr", "16k", 0.0826, 0.2154, 0], ["Sn", "4a", 0, 0, 0.25], ["Sn", "8h", 0.1602, 0.6602, 0]], "relaxed_in": "r²SCAN", "starting_structure": "a calculated one from the Materials Project"}, "ground_state": {"method": "r²SCAN", "program": "our DFT code", "energy_above_hull_meV_per_atom": 0, "magnetic_order_without_4f_moments": "ferromagnetic"}, "run_times": {"this_property": ["Our DFT code, r²SCAN single point with Bader charges (16 atoms, 180 k-points, spin-polarised): 68 s on 16 vCPUs (AMD EPYC)."]}}